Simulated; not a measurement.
{"formula": "LaSe2I2", "space_group": "P-1", "property": "effective masses", "method": {"name": "r²SCAN+rVV10 without spin–orbit coupling or phonons, as the bare bands' conductivity masses, averaged over each edge's carriers at 300 K", "program": "The DFT code and BoltzTraP2 26.3.1"}, "notes": ["A carrier's mass is the harmonic mean over directions.", "The distance to the next band is the least at one k-point, among the states within 0.1 eV of the edge.", "Spin–orbit coupling on its heavy atoms can change the masses markedly.", "Values are capped at 50 mₑ. A heavier mass is only rough, and the interpolation's noise can make it far too light.", "Coordinates of k are in the reciprocal axes of the conventional cell.", "The remaining notes are on the crystal's structure and ground state.", "The gap in r²SCAN+rVV10 is typically 20 to 30% too narrow, by our tests."], "caution": "Some of these results are doubtful; see the notes after them.", "structure": {"cell": {"a": 8.043, "b": 8.19, "c": 8.437, "alpha": 119.53, "beta": 116.23, "gamma": 89.81}, "sites": [["La", "2i", -0.0006, 0.1633, 0.3323], ["Se", "2i", 0.0481, 0.7835, 0.0228], ["Se", "2i", 0.2746, 0.0488, 0.1529], ["I", "2i", 0.297, 0.1564, 0.7296], ["I", "2i", 0.2984, 0.5896, 0.6084]], "relaxed_in": "r²SCAN+rVV10", "starting_structure": "a calculated one from the Alexandria database"}, "values": {"electron_mass_mₑ": 5.4, "electron_masses_by_direction_mₑ": {"at 3° from b": 2.0, "at 5° from a": 20, "at 4° from the normal to the ab plane": "over 50"}, "electron_mass_within_layers_mₑ": 3.9, "electron_density_of_states_mass_mₑ": 9.7, "effective_density_of_conduction_states_at_300_K_per_cm3": 7.6e+20, "conduction_bottom_at": "near k = (0.23, −0.04, 0.11)", "distance_to_the_next_conduction_band_eV": 1.35, "hole_mass_mₑ": 3.6, "hole_masses_by_direction_mₑ": {"at 5° from a": 2.2, "at 14° from [1−11]": 4.3, "at 23° from the normal to the ab plane": 6.5}, "hole_mass_within_layers_mₑ": 4.4, "hole_density_of_states_mass_mₑ": 3.8, "effective_density_of_valence_states_at_300_K_per_cm3": 1.9e+20, "valence_top_at": "zone-boundary point k = (0.5, 0, −0.5)", "distance_to_the_next_valence_band_eV": 0.15}, "ground_state": {"method": "r²SCAN+rVV10", "program": "dft", "energy_above_hull_meV_per_atom": 77, "magnetic_order": "none"}, "notes_on_the_results": {"notes": ["Electrons, whose edge lies at a point near k = (0.23, −0.04, 0.11): 2.01 mₑ at 3° from b, 20.0 at 5° from a and 86 at 4° from the normal to the ab plane, with a harmonic mean of 5.37. Within the layers the mass runs from 2.02 mₑ along b to 52 at 29° from c, with a harmonic mean of 3.88. Their density-of-states mass, with all bands and valleys, is 9.69 mₑ. At the edge's own wavevector, the next band lies 1.57 eV higher. Among the states within 0.1 eV of the edge, that vertical distance falls to about 1.35 eV."], "on_the_method": {"known_error": "We have no test on bands as narrow as its electrons' and holes', whose masses depend strongly on the functional, and whose real carriers often hop as small polarons."}}, "run_times": {"this_property": ["r²SCAN+rVV10 single point with band energies, 5 runs (10 atoms, 3×3×3 k-mesh): from 7 s (bands at 63 k-points) to 36 s (bands at 320 k-points) on 16 vCPUs, summing to 2.1 min.", "r²SCAN+rVV10 single point with band energies (10 atoms, 3×3×3 k-mesh, bands at 1 k-point): 31 s on 4 vCPUs (Intel Xeon).", "BoltzTraP2, band interpolation and Boltzmann transport (10 atoms, 5 bands, 587 irreducible k-points): 6 s on 4 vCPUs (Intel Xeon).", "Together these used 36 vCPU-minutes."]}}